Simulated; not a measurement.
{"formula": "Zr5MoRu4", "space_group": "P4/mmm", "property": "electric field gradients and quadrupole couplings", "method": {"name": "r²SCAN", "program": "dft", "known_error": "In our tests on 74 crystals, 83 quadrupole couplings of various elements lay typically 10% from the measured ones, and within 25% four times in five, though small ones can be far off."}, "notes": ["The gradients are for atoms at rest. Vzz is the tensor's principal value of largest size. A coupling is the size of eQVzz/h, for the isotope's tabulated quadrupole moment Q (Stone, IAEA, INDC(NDS)-0833, 2021). A site's number counts its element's sites in the structure's order."], "caution": "Some of these results are doubtful; see the notes after them.", "values": {"sites": {"Zr1": {"Vzz_1e21_V_per_m2": null}, "Zr2": {"Vzz_1e21_V_per_m2": 0.35, "asymmetry": 0.0, "isotope": "91Zr", "quadrupole_coupling_size_MHz": 1.51, "highest_NQR_line_MHz": 0.453}, "Zr3": {"Vzz_1e21_V_per_m2": -0.39, "asymmetry": 0.0, "isotope": "91Zr", "quadrupole_coupling_size_MHz": 1.64, "highest_NQR_line_MHz": 0.493}, "Mo": {"Vzz_1e21_V_per_m2": 5.47, "asymmetry": 0.0, "Vzz_axis": "along c", "isotope": "95Mo", "quadrupole_coupling_size_MHz": 2.91, "highest_NQR_line_MHz": 0.873}, "Ru1": {"Vzz_1e21_V_per_m2": -0.87, "asymmetry": 0.0, "isotope": "101Ru", "quadrupole_coupling_size_MHz": 9.71, "highest_NQR_line_MHz": 2.91}, "Ru2": {"Vzz_1e21_V_per_m2": -1.76, "asymmetry": 0.0, "isotope": "101Ru", "quadrupole_coupling_size_MHz": 19.5, "highest_NQR_line_MHz": 5.86}}}, "structure": {"cell": {"a": 3.268, "c": 16.456}, "sites": [["Zr", "1a", 0, 0, 0], ["Zr", "2g", 0, 0, 0.1991], ["Zr", "2g", 0, 0, 0.3978], ["Mo", "1d", 0.5, 0.5, 0.5], ["Ru", "2h", 0.5, 0.5, 0.0985], ["Ru", "2h", 0.5, 0.5, 0.295]], "relaxed_in": "r²SCAN", "starting_structure": "a calculated one from the Alexandria database"}, "ground_state": {"method": "r²SCAN", "program": "dft", "energy_above_hull_meV_per_atom": 33, "magnetic_order": "none"}, "notes_on_the_results": {"notes": ["In 10²¹ V/m², Vzz comes out as +0.03 (asymmetry 0.00) at Zr1. That isn't given as a value, since it changes much with the k-points.", "By Löwdin's projections, Mo's d orbitals hold 5.49 electrons, and dxy + dx²−y² − (dxz + dyz)/2 − dz² is +0.01, with z along the axis of Vzz. These counts move charge from anions to cations, so they compare only between sites with like neighbours, and to about 0.03 electron. A positive imbalance makes Vzz more positive, but uneven p orbitals, which aren't counted, often outweigh it.", "At Zr2, Zr3, Ru1 and Ru2, a coarser mesh of k-points may change the gradient by up to a quarter, or by 0.04 × 10²¹ V/m² where it is small."]}, "run_times": {"this_property": ["r²SCAN single point with electric field gradients, 2 runs (10 atoms): 7 s (1,176 k-points) and 11 s (2,352 k-points) on 16 vCPUs (AMD EPYC).", "r²SCAN single point (10 atoms, 484 k-points): 41 s on 4 vCPUs (Intel Xeon).", "Together these used 7.5 vCPU-minutes."]}}